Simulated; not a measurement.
{"material": "amorphous Ge₀.₆Si₀.₄O₂ on GaN", "family": "amorphous insulators on GaN and silicon carbide", "design": {"channel": "GaN", "host": "Ge", "guest": "Si", "share": 0.4, "nitrogen": 0}, "what": "band alignment of amorphous Ge₀.₆Si₀.₄O₂ on GaN(0001)", "method": "The line-up is the mean of 10 stacks in r²SCAN, and the insulator's edges are the median of 6 vibrating cells in dielectric-dependent PBE0. All were quenched with the learned potential PET-MAD. The channel's edges are HSE06's, with spin–orbit coupling. The code is our DFT code, but for the channel's lattice and spin–orbit shift and the permittivity, which are VASP's. The interfaces are abrupt, with no interlayer. A stack has a gap if r²SCAN gives it over 0.3 eV at its one k-point. The others are averaged in, and the barriers are unsound if they are the majority. The optical permittivity is from r²SCAN in VASP.", "check_against_measurements": {"summary": "Barriers for holes were compared with 18 photoemission values from three groups, mostly of simple oxides on GaN. A change of insulator within one group's values was 0.63 eV off, against 1.03 eV for predicting no change, but among the metal oxides alone it was hardly better than predicting no change. Barriers for electrons failed the same check (1.6 eV off, no better than no change), and oxynitrides, the interface's own dipole and the other properties are unchecked.", "properties": {"barrier for holes": {"bar": "missed, with an error in a change of 0.63 eV, where 0.5 was allowed and predicting no change gives 1.03", "least_change_taken_as_resolved": "0.65 eV"}}, "failed": {"barrier for electrons": "an error in a change of 1.63 eV, against a bar of 0.50 and 1.60 for predicting no change"}}, "known_limit": "Against 12 measured cases on GaN and SiC, ten of this method's conduction edges were within about 0.8 eV, as often high as low. MgO's was about 3 eV too low, and that of an oxide of Al and Ti 1.5 eV too high. So a change in the barrier for electrons between insulators was no better than predicting none.", "caveats": ["By our own rule, a cell is partly crystallised if its cations' strongest Bragg peak is over half a perfect crystal's. Glassy ones have 0.15 to 0.4 of it, and some lie between.", "The hybrid's gaps of these glasses can miss those of real films by about 2 eV either way. Silica's is 9.9 eV against a measured 8.9 (Afanas'ev and Stesmans, 2000), and MgO's barriers on GaN are 2.3 eV for holes and 0.1 for electrons, against a measured 1.2 and 2.8 (Supardan and colleagues, 2019)."], "percent_of_stacks_with_a_gap": 90.0, "channel_gap_ev": 3.154, "values": {"electron_barrier_ev": 1.755, "hole_barrier_ev": 2.893, "insulator_gap_ev": 7.802, "density_g_cm3": 3.045, "optical_permittivity": 2.345}, "standard_errors_of_sampling": {"electron_barrier_ev": 0.214, "hole_barrier_ev": 0.216, "insulator_gap_ev": 0.176, "density_g_cm3": 0.054, "optical_permittivity": 0.031}, "partly_crystallised_but_counted_with_the_rest": {"stacks": "0 of 10", "cells_of_the_glass": "0 of 6"}, "definitions": "The barrier for holes is the channel's valence edge less the insulator's, and that for electrons is the insulator's conduction edge less the channel's. By our own rule, the glass's valence edge passes over one filled level for every 20 anions, which in oxides usually puts it 0.2 to 0.7 eV under the highest, and with nitrogen can put it further. Its conduction edge passes over up to as many empty levels that are spread over fewer than ten atoms.", "run_times": ["r²SCAN and HSE06 on the channel's crystal in our DFT code (4 atoms): 11 s on 16 vCPUs (Intel Xeon).", "melt, quench and vibrations of the glass with PET-MAD, 6 runs (114 atoms): 2,387 to 2,602 s each on 4 vCPUs (AMD EPYC).", "r²SCAN relaxation of the glass in our DFT code, 6 runs (114 atoms): 89 to 183 s each on 16 vCPUs (AMD EPYC).", "levels of the glass in our DFT code, once with HSE06 and twice with dielectric-dependent PBE0, 6 runs (114 atoms): 333 to 648 s each on 16 vCPUs (AMD EPYC, Intel Xeon).", "melt and quench of the insulator on the channel with PET-MAD, 10 runs (297 atoms): 989 to 3,298 s each on 16 vCPUs (AMD EPYC, Intel Xeon).", "r²SCAN relaxation of the stack in our DFT code, 10 runs (387 atoms): 531 to 1,775 s each on 16 vCPUs (AMD EPYC, Intel Xeon)."]}